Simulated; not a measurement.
{"formula": "AgBS2", "space_group": "R3c", "property": "lattice thermal conductivity", "of": {"temperature_K": 300}, "method": {"name": "the phonons' Boltzmann equation with three-phonon, four-phonon and isotope scattering, and wave-like tunnelling between branches, on forces from r²SCAN", "program": "The DFT code, and phono3py 4.13, with our own scripts for the force constants, the four-phonon rates and the isotopes' scattering", "known_error": "In our test of r²SCAN near 300 K on 7 crystals with such strongly damped phonons, it was typically a factor of 1.4 from the measured value, and mostly too low. Our first tests had four-phonon rates from the quartic constants alone. With this record's method, on r²SCAN's or r²SCAN+rVV10's forces from the DFT code, 68 crystals' conductivities near 300 K lay a median of 12% above their measured values, and missed them by a factor of 1.3 on average. Most of those have no molecular ion."}, "notes": ["The crystal is taken as perfectly ordered, and any mixing of its elements on one kind of site, as in a solid solution, would usually lower the conductivity, and greatly if their masses differ widely.", "The conductivity is a mean over directions, for the perfect lattice as it is at 0 K, whether or not that survives to this temperature.", "The force constants were fitted to the forces in 58 randomly displaced supercells, with Born charges found by perturbation theory with r²SCAN.", "The strongest bonds set the cubic forces' share, which says little of a loosely held atom.", "The carriers' medians are weighted by the heat that each mode carries, and that of the free path needn't be the product of the other two. These medians follow whichever modes still carry the heat, so more scattering can raise them.", "Branches are counted from the lowest at each wavevector.", "The phonons' mesh has 243 wavevectors, and a listed mode's share of the heat is that of all its equivalent wavevectors together. The modes nearest Γ also stand for the longer waves that the mesh misses, so their shares, and those of the lowest frequencies, depend on the mesh. The four-phonon rates are sampled at random, so the lifetime and share of a mode that is scattered mostly that way can be far off.", "Tunnelling between branches is in the conductivity, and is left out of the shares of the heat and of the medians.", "The grains' walls are taken to scatter every phonon. The values by axis within one grain have the bulk crystal's tunnelling.", "An element's sites are numbered in the order in which the structure lists them.", "Wavevectors q are in the reciprocal axes of the conventional cell. After ≡ comes the shortest equivalent one.", "The remaining notes are on the crystal's structure and ground state.", "r²SCAN puts Cu's and Ag's filled d levels too high, so such a compound's gap is typically 0.6 to 1.1 eV too narrow, and can close."], "caution": "Some of these results are doubtful; see the notes after them.", "structure": {"cell": {"a": 15.517, "c": 7.322}, "sites": [["Ag", "18b", 0.0131, 0.4686, 0], ["B", "18b", 0.021, 0.1208, 0.6265], ["S", "18b", 0.0429, 0.2461, 0.6417], ["S", "18b", 0.131, 0.0229, 0.1217]], "relaxed_in": "r²SCAN", "starting_structure": "a guess, made by putting other elements into another crystal's structure, and relaxing or resizing it with learned potentials"}, "values": {"conductivity_W_per_m_K": 0.48, "conductivity_by_axis_W_per_m_K": {"a": 0.5, "b": 0.5, "c": 0.44}, "isotopically_pure_conductivity_W_per_m_K": 0.49, "conductivity_in_100_nm_grains_W_per_m_K": 0.43, "conductivity_by_axis_within_one_100_nm_grain_W_per_m_K": {"a": 0.45, "b": 0.45, "c": 0.39}, "frequency_below_which_heat_is_carried_in_100_nm_grains_cm-1": {"50%": 28, "90%": 103}, "percent_of_heat_by_the_lowest_three_branches_in_100_nm_grains": 50, "lattice_thermal_diffusivity_mm2_per_s": 0.31, "isochoric_heat_capacity_MJ_per_m3_K": 1.55, "heat_carriers": {"median_free_path_nm": null, "median_speed_km_per_s": 1.2, "median_lifetime_ps": null, "percent_of_heat_capacity_that_carries_half_the_heat": null}, "frequency_below_which_heat_is_carried_cm-1": {"50%": 21, "90%": 99}, "percent_of_heat_by_frequency_cm-1": {"0 to 20": 48, "20 to 40": 16, "40 to 60": 4, "60 to 80": 10, "80 to 100": 12, "100 to 120": 5, "over 120": 5}, "percent_of_heat_by_branch": {"1": 25, "2": 29, "3": 4, "4": 1, "5": 2, "6": 3, "7 to 72": 37}, "modes_that_carry_the_most_heat": [{"branch": 1, "at": "q = (1/3, 0, 0)", "equivalent_wavevectors": 6, "frequency_cm-1": 10, "speed_km_per_s": 1.2, "lifetime_ps": null, "percent_of_heat": null}, {"branch": 2, "at": "q = (1/3, 0, 0)", "equivalent_wavevectors": 6, "frequency_cm-1": 16, "speed_km_per_s": 1.8, "lifetime_ps": null, "percent_of_heat": null}, {"branch": 2, "at": "q = (0, 1/3, 1/9)", "equivalent_wavevectors": 6, "frequency_cm-1": 18, "speed_km_per_s": 1.7, "lifetime_ps": null, "percent_of_heat": null}, {"branch": 2, "at": "q = (1/3, 0, 1/9)", "equivalent_wavevectors": 6, "frequency_cm-1": 16, "speed_km_per_s": 1.7, "lifetime_ps": null, "percent_of_heat": null}, {"branch": 1, "at": "q = (0, 0, 1/9)", "equivalent_wavevectors": 2, "frequency_cm-1": 6, "speed_km_per_s": 1.2, "lifetime_ps": null, "percent_of_heat": null}, {"branch": 2, "at": "q = (0, 0, 1/9)", "equivalent_wavevectors": 2, "frequency_cm-1": 6, "speed_km_per_s": 1.2, "lifetime_ps": null, "percent_of_heat": null}, {"branch": 3, "at": "q = (0, 0, 1/9)", "equivalent_wavevectors": 2, "frequency_cm-1": 14, "speed_km_per_s": 2.6, "lifetime_ps": null, "percent_of_heat": null}, {"branch": 2, "at": "q = (0, 1/3, 2/9)", "equivalent_wavevectors": 6, "frequency_cm-1": 21, "speed_km_per_s": 1.4, "lifetime_ps": null, "percent_of_heat": null}], "heat_capacity_weighted_anharmonic_linewidth_percent_of_frequency": 4.6, "cubic_forces_at_classical_thermal_displacements_percent_of_harmonic": 17, "four_phonon_percent_of_heat_carrying_phonons_scattering": 21, "tunnelling_percent_of_conductivity": 37}, "ground_state": {"method": "r²SCAN", "program": "dft", "energy_above_hull_meV_per_atom": 0, "magnetic_order": "none"}, "notes_on_the_results": {"notes": ["The isotopes' scattering is by Tamura's formula, with each atom's density of modes from our own sum over 13,888 wavevectors, in place of phono3py's widths.", "The four-phonon rates are our own sum of the golden rule. Beside the quartic constants, their amplitude has the cubic ones in second order, which cancel much of the quartic term where stiff bonds swing.", "Resonances, which the three-phonon rates already count, are subtracted from the four-phonon ones, and a rate that then falls below zero is set to zero.", "The conductivity along a and b may not be converged, since the mesh of phonons has no more wavevectors along a and b than the coarser one that checks it.", "In a piezoelectric crystal single modes' lifetimes are sensitive to the dynamical quadrupoles, which are left out. So the listed modes have no lifetimes or shares of the heat, and only the speed is given for the carriers.", "The conductivity would be 19% higher without four-phonon scattering, and 1% lower in the relaxation-time approximation.", "Our own correction for the longest sound waves, which phono3py's mesh samples poorly, gives 9% of the conductivity.", "Tunnelling isn't calculated again for the mean values without four-phonon scattering, with one isotope of each element and in grains, but is held at 0.17 W/(m K).", "By the fitted force constants, the lowest optical mode at Γ is 28 cm⁻¹, with 93% of its kinetic energy on Ag; and the lowest mode of the waves that double the cell, at q = (0, 1/2, 1) ≡ (1/2, 1/2, 0), is 22 cm⁻¹, moving the atoms mostly along c, with 68% of its kinetic energy on Ag and 28% on S (14% on S2 and 14% on S1). Under 40 cm⁻¹ the fit can be off by tens of cm⁻¹, and can hide a weak instability.", "At 300 K its phonons are strongly damped. Heat then also shifts their frequencies, which is left out, and can change the value by a third or more.", "A separate calculation of its harmonic spectrum, by frozen waves, found no imaginary mode at its own wavevectors.", "The remaining notes are on the crystal's structure and ground state.", "Only estimates put some other structures of this formula higher, so one may still be lower. They rest partly on stored DFT results in the DFT code's r²SCAN+rVV10, shifted by a fit to the scale of the DFT code's r²SCAN, and partly on a structure that a learned potential relaxed, and DFT didn't."]}, "run_times": {"this_property": ["Drawing of randomly displaced supercells: 2 s on 4 vCPUs (Intel Xeon).", "r²SCAN single point, 62 runs: from 10 s (96 atoms, 3 k-points) to 70 s (120 atoms, 12 k-points) on 16 vCPUs (AMD EPYC), summing to 26 min.", "r²SCAN DFPT permittivity and Born charges with their ground state (24 atoms, 32 k-points, further k-points of its own for the field's response): 28 s on 16 vCPUs (AMD EPYC).", "phono3py and our own script, phonon Boltzmann transport with three-phonon scattering and randomly sampled four-phonon processes, after a fit of force constants to given forces (24 atoms, 243 three-phonon q-points): 11 min on 16 vCPUs (AMD EPYC).", "Together these used 9.9 vCPU-hours."]}}